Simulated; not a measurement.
{"series": "dissociative adsorption, as the crystal changes (reaction: Al(CH₃)₃(g) → Al(CH₃)₂* + CH₃*; face: (111)A-2×2; cover of the other sites: none; site: two bonded surface atoms)", "what_changes": "the crystal", "about": "These values are gathered from the members' own records, and the series may have further members that aren't given here. A pair of members is compared in the methods that have both. The methods disagree on it if two put it in opposite orders, each by more than any stated margin, and it's otherwise too close to tell if one is within that margin. Signs are counted likewise. A percentage is null where the mean size is within the margin. Agreement between methods doesn't show that they're right.", "quantities": [{"quantity": "the adsorption energy, in eV", "methods_and_checks": ["Plane-wave PAW DFT on slabs in the DFT code, with no zero-point terms. A learned potential proposed the structures, r²SCAN+rVV10 converged them, and any other method is a single point on those. This sort of step missed our check against measurements. Against 3 measured activation energies of hydrides' and HCl's sticking on Si(001) and Ge(001), with zero-point terms added and the lowest of our mechanisms for each, r²SCAN+rVV10 was off by 0.33 eV on average (98% of their mean size), and too low in each. On the same structures the error was 0.26 eV (77%) in HSE06-D3(BJ), 0.21 eV (62%) in rev-vdW-DF2, 0.19 eV (57%) in RPBE. An apparent activation energy of sticking is only a rough measure of the saddle's energy from the gas. RPBE has no dispersion term, so can put a state that dispersion binds, as it does a large adsorbed molecule, far too high. The methods' agreement is therefore also counted without it."], "members": [{"member": "GaAs, at two bonded surface atoms (bare Ga and bare As)", "r²SCAN+rVV10": -0.89, "HSE06-D3(BJ)": -1.04, "rev-vdW-DF2": -0.61, "RPBE": 0.25, "ωB97M-V": -0.87}, {"member": "InP, at two bonded surface atoms (bare In and bare P)", "note": "Its own record lists a doubt. In its lowest product a fragment is also bonded to a further atom of the surface, and other members may have missed such a form. Its reaction energy is for the product in which Al(CH₃)₂ goes to the P atom and CH₃ to the In atom, and its other values are for a path on which Al(CH₃)₂ goes to the In atom and CH₃ to the P atom.", "r²SCAN+rVV10": -1.07, "HSE06-D3(BJ)": -1.19, "rev-vdW-DF2": -0.8, "RPBE": 0.02, "ωB97M-V": -1.06}], "agreement": {"margin": 0.03, "all methods but RPBE": {"on_each_member's_sign": {"agree": 2, "disagree": 0}, "on_each_pair's_order": {"agree": 1, "disagree": 0}}, "all methods": {"on_each_member's_sign": {"agree": 0, "disagree": 1, "too_close_to_tell": 1}, "on_each_pair's_order": {"agree": 1, "disagree": 0}}, "HSE06-D3(BJ) against r²SCAN+rVV10": {"on_each_member's_sign": {"agree": 2, "disagree": 0}, "on_each_pair's_order": {"agree": 1, "disagree": 0}, "mean_difference": -0.135, "mean_absolute_difference_as_percent_of_the_mean_size": 13.8, "mean_absolute_difference_in_changes_between_members_as_percent_of_their_mean_size": 16.7}, "rev-vdW-DF2 against r²SCAN+rVV10": {"on_each_member's_sign": {"agree": 2, "disagree": 0}, "on_each_pair's_order": {"agree": 1, "disagree": 0}, "mean_difference": 0.275, "mean_absolute_difference_as_percent_of_the_mean_size": 28.1, "mean_absolute_difference_in_changes_between_members_as_percent_of_their_mean_size": 5.6}, "ωB97M-V against r²SCAN+rVV10": {"on_each_member's_sign": {"agree": 2, "disagree": 0}, "on_each_pair's_order": {"agree": 1, "disagree": 0}, "mean_difference": 0.015, "mean_absolute_difference_as_percent_of_the_mean_size": 1.5, "mean_absolute_difference_in_changes_between_members_as_percent_of_their_mean_size": 5.6}, "RPBE against r²SCAN+rVV10": {"on_each_member's_sign": {"agree": 0, "disagree": 1, "too_close_to_tell": 1}, "on_each_pair's_order": {"agree": 1, "disagree": 0}, "mean_difference": 1.12, "mean_absolute_difference_as_percent_of_the_mean_size": 113.8, "mean_absolute_difference_in_changes_between_members_as_percent_of_their_mean_size": 27.8}}}, {"quantity": "the reaction energy, in eV", "methods_and_checks": ["Plane-wave PAW DFT on slabs in the DFT code, with no zero-point terms. A learned potential proposed the structures, r²SCAN+rVV10 converged them, and any other method is a single point on those. This sort of step missed our check against measurements. Against 3 measured activation energies of hydrides' and HCl's sticking on Si(001) and Ge(001), with zero-point terms added and the lowest of our mechanisms for each, r²SCAN+rVV10 was off by 0.33 eV on average (98% of their mean size), and too low in each. On the same structures the error was 0.26 eV (77%) in HSE06-D3(BJ), 0.21 eV (62%) in rev-vdW-DF2, 0.19 eV (57%) in RPBE. An apparent activation energy of sticking is only a rough measure of the saddle's energy from the gas. RPBE has no dispersion term, so can put a state that dispersion binds, as it does a large adsorbed molecule, far too high. The methods' agreement is therefore also counted without it."], "members": [{"member": "GaAs, at two bonded surface atoms (bare Ga and bare As)", "r²SCAN+rVV10": -1.33, "HSE06-D3(BJ)": -1.56, "rev-vdW-DF2": -0.98, "RPBE": -0.13, "ωB97M-V": -1.34}, {"member": "InP, at two bonded surface atoms (bare In and bare P)", "note": "Its own record lists a doubt. In its lowest product a fragment is also bonded to a further atom of the surface, and other members may have missed such a form. Its reaction energy is for the product in which Al(CH₃)₂ goes to the P atom and CH₃ to the In atom, and its other values are for a path on which Al(CH₃)₂ goes to the In atom and CH₃ to the P atom.", "r²SCAN+rVV10": -1.53, "HSE06-D3(BJ)": -1.76, "rev-vdW-DF2": -1.24, "RPBE": -0.46, "ωB97M-V": -1.5}], "agreement": {"margin": 0.03, "all methods but RPBE": {"on_each_member's_sign": {"agree": 2, "disagree": 0}, "on_each_pair's_order": {"agree": 1, "disagree": 0}}, "all methods": {"on_each_member's_sign": {"agree": 2, "disagree": 0}, "on_each_pair's_order": {"agree": 1, "disagree": 0}}, "HSE06-D3(BJ) against r²SCAN+rVV10": {"on_each_member's_sign": {"agree": 2, "disagree": 0}, "on_each_pair's_order": {"agree": 1, "disagree": 0}, "mean_difference": -0.23, "mean_absolute_difference_as_percent_of_the_mean_size": 16.1, "mean_absolute_difference_in_changes_between_members_as_percent_of_their_mean_size": 0.0}, "rev-vdW-DF2 against r²SCAN+rVV10": {"on_each_member's_sign": {"agree": 2, "disagree": 0}, "on_each_pair's_order": {"agree": 1, "disagree": 0}, "mean_difference": 0.32, "mean_absolute_difference_as_percent_of_the_mean_size": 22.4, "mean_absolute_difference_in_changes_between_members_as_percent_of_their_mean_size": 30.0}, "ωB97M-V against r²SCAN+rVV10": {"on_each_member's_sign": {"agree": 2, "disagree": 0}, "on_each_pair's_order": {"agree": 1, "disagree": 0}, "mean_difference": 0.01, "mean_absolute_difference_as_percent_of_the_mean_size": 1.4, "mean_absolute_difference_in_changes_between_members_as_percent_of_their_mean_size": 20.0}, "RPBE against r²SCAN+rVV10": {"on_each_member's_sign": {"agree": 2, "disagree": 0}, "on_each_pair's_order": {"agree": 1, "disagree": 0}, "mean_difference": 1.14, "mean_absolute_difference_as_percent_of_the_mean_size": 79.4, "mean_absolute_difference_in_changes_between_members_as_percent_of_their_mean_size": 65.0}}}]}